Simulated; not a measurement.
{"formula": "K3Ca2NpO6", "space_group": "C2/m", "property": "effective masses", "method": {"name": "r²SCAN without spin–orbit coupling or phonons, as the bare bands' conductivity masses, averaged over each edge's carriers at 300 K", "program": "The DFT code and BoltzTraP2 26.3.1"}, "notes": ["A carrier's mass is the harmonic mean over directions.", "The distance to the next band is the least at one k-point, among the states within 0.1 eV of the edge.", "A density-of-states mass is that of one band with both spins which would hold as many carriers.", "The moments are held in their order, which a real crystal may have lost at 300 K. Another order, even of nearly the same energy, can halve or double a heavy mass.", "Values are capped at 50 mₑ. A heavier mass is only rough, and the interpolation's noise can make it far too light.", "In reality an actinide's 5f bands are much changed by spin–orbit coupling and by correlation, which are left out, so the figures for any edge that is made of them are only a rough guide.", "Coordinates of k are in the reciprocal axes of the conventional cell.", "The remaining notes are on the crystal's structure and ground state.", "A partly filled 5f shell has several states in r²SCAN, and a calculation can end in one that is up to 0.1 eV per atom above the lowest, with another gap and another ranking of the magnetic orders.", "The ground state's moments on neptunium are the spins alone, without the orbital moments that spin–orbit coupling brings. The real moments on neptunium, and their order, may be quite different, or they may vanish.", "r²SCAN puts the filled 5f levels of neptunium too high and the empty ones too low, so the real gap may be much wider than r²SCAN's, as it was by 1.5 to 2 eV in our tests of three dioxides.", "With spin–orbit coupling a gap in r²SCAN is usually too narrow, so it needn't be nearer the real one than the gap without.", "r²SCAN can choose the wrong magnetic order, or give one to a crystal that really has none."], "caution": "Some of these results are doubtful; see the notes after them.", "values": {"electron_mass_mₑ": 12, "electron_masses_by_direction_mₑ": {"along a": 7.2, "along b": 9.8, "normal to the ab plane": "over 50"}, "electron_density_of_states_mass_mₑ": 7.7, "effective_density_of_conduction_states_at_300_K_per_cm3": 5.3e+20, "conduction_bottom_at": "zone-boundary point k = (0, 0, 0.5)", "distance_to_the_next_conduction_band_of_its_spin_eV": 0.01, "distance_to_the_conduction_bottom_of_the_other_spin_eV": 0.49, "hole_mass_mₑ": 30, "hole_masses_by_direction_mₑ": {"at 17° from [10−1]": 18, "at 13° from [101]": 24, "along b": "over 50"}, "hole_density_of_states_mass_mₑ": 12, "effective_density_of_valence_states_at_300_K_per_cm3": 1e+21, "valence_top_at": "near k = (0.51, 0, −0.43)", "distance_to_the_next_valence_band_of_its_spin_eV": 0.49, "distance_to_the_valence_top_of_the_other_spin_eV": 2.13}, "structure": {"cell": {"a": 6.02, "b": 10.383, "c": 6.465, "beta": 107.85}, "sites": [["K", "2a", 0, 0, 0], ["K", "4g", 0, 0.328, 0], ["Ca", "4h", 0, 0.1667, 0.5], ["Np", "2d", 0, 0.5, 0.5], ["O", "4i", 0.2577, 0, 0.6878], ["O", "8j", 0.2173, 0.3477, 0.6891]], "relaxed_in": "r²SCAN", "starting_structure": "a calculated one from the Alexandria database"}, "ground_state": {"method": "r²SCAN", "program": "dft", "energy_above_hull_meV_per_atom": 0, "magnetic_order": "ferromagnetic", "kind_of_order_is_decided_in_this_method": false}, "notes_on_the_results": {"notes": ["Electrons, whose edge lies at the zone-boundary point k = (0, 0, 0.5): 7.15 mₑ along a, 9.80 along b and 320 normal to the ab plane, with a harmonic mean of 12.2. Their density-of-states mass, that of one band with both spins which would hold as many carriers as all their valleys do, is 7.66 mₑ. At the edge's own wavevector, the next band of its spin lies 0.11 eV higher. Among the states within 0.1 eV of the edge, that vertical distance falls to about 0.01 eV. The other spin's edge lies about 0.49 eV higher.", "Holes, whose edge lies at a point near k = (0.51, 0, −0.43): 18.4 mₑ at 17° from [10−1], 24.4 at 13° from [101] and 200 along b, with a harmonic mean of 29.9. Their density-of-states mass, that of one band with both spins which would hold as many carriers as all their valleys do, is 11.8 mₑ. At the edge's own wavevector, the next band of its spin lies 0.57 eV lower. Among the states within 0.1 eV of the edge, that vertical distance falls to about 0.49 eV. The other spin's edge lies about 2.13 eV lower.", "The gap of these bands, 1.13 eV, is well under HSE06's, 3.12, so their edges may be other states than the real ones, or have other shapes.", "The remaining notes are on the crystal's structure and ground state.", "The magnetic order is undecided, since the lowest states are too close to rank with confidence."], "on_the_method": {"known_error": "We have no test on magnets or on bands as narrow as its electrons' and holes', whose masses depend strongly on the functional, and whose real carriers often hop as small polarons."}}, "run_times": {"this_property": ["r²SCAN single point with band energies, 5 runs (12 atoms, 192 k-points, spin-polarised): from 26 s (bands at 1 k-point) to 49 s (bands at 320 k-points) on 16 vCPUs (AMD EPYC), summing to 3.2 min.", "BoltzTraP2, band interpolation and Boltzmann transport (12 atoms, 6 bands, 221 irreducible k-points): 6 s on 4 vCPUs (AMD EPYC).", "Together these used 52 vCPU-minutes."]}}